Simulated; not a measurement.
{"formula": "Ba4SiSb4", "space_group": "P4_2/nmc", "property": "Bader charges", "method": {"name": "r²SCAN+rVV10, with Bader's analysis of the density", "program": "our DFT code", "known_error": "In our tests on over 100 crystals, our DFT code's and VASP's mean charges of an element differed by 0.01 e in the median, and by about 0.3 e at most, in perchlorates, where our DFT code's match a calculation with all the electrons."}, "notes": ["A Bader charge is not an oxidation state: in a salt it's usually smaller, and in an alloy it also counts how the atoms share the space.", "Our own script averages the atoms' charges, and gives any maximum of the density on a bond between two like atoms of a non-metal or metalloid to those atoms.", "The values leave out spin–orbit coupling.", "The remaining notes are on the crystal's structure and ground state.", "The ground state's two gaps alone don't show whether spin–orbit coupling has inverted the bands.", "With spin–orbit coupling a gap in r²SCAN+rVV10 is usually too narrow, unless the bands are inverted, so it needn't be nearer the real one than the gap without."], "caution": "The crystal's structure or ground state is in some doubt; see the notes after the results.", "structure": {"origin_choice": 2, "cell": {"a": 9.898, "c": 7.165}, "sites": [["Ba", "8g", 0.25, 0.015, 0.5585], ["Si", "2a", 0.75, 0.25, 0.75], ["Sb", "8g", 0.25, 0.5254, 0.051]], "relaxed_in": "r²SCAN+rVV10", "starting_structure": "a calculated one from the Alexandria database"}, "values": {"mean_charges_e": {"Ba": 1.31, "Si": -0.03, "Sb": -1.3}, "mean_basin_volumes_Å3": {"Ba": 31.0, "Si": 19.5, "Sb": 51.9}}, "ground_state": {"method": "r²SCAN+rVV10", "program": "our DFT code", "energy_above_hull_meV_per_atom": 33, "magnetic_order": "none"}, "notes_on_the_results": {"notes": ["The remaining notes are on the crystal's structure and ground state.", "In r²SCAN+rVV10, a gap as narrow as this crystal's is often half the real one, or less."]}, "run_times": {"this_property": ["Our DFT code, r²SCAN+rVV10 single point with Bader charges (18 atoms, 54 k-points): 63 s on 4 vCPUs (Intel Xeon)."]}}